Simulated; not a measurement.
{"formula": "NdAg2Si2", "space_group": "I4/mmm", "property": "plasma frequency and Fermi velocity", "method": {"name": "r²SCAN", "program": "Our DFT code and BoltzTraP2 26.3.1", "known_error": "In our tests on 28 metals, its plasma frequencies missed the measured ones by 13% in the median and were mostly too high, most of all in the magnets Fe and FeSn, at 1.7 and 2.6 times the measured."}, "notes": ["BoltzTraP2 interpolated the bands from 187 irreducible k-points. The sums over the Fermi surface are at 300 K, without spin–orbit coupling. The plasma frequency is Drude's, unscreened. All electrons are taken to have one mean free path λ, which isn't calculated. Correlations that make electrons heavier are left out.", "The remaining notes are on the crystal's structure and ground state.", "Nd is calculated as trivalent, with its 4f electrons held in the core, so their moment and levels are left out. Its PAW file is pslibrary's, regenerated with an added f projector that was set by agreement with VASP."], "values": {"plasma_frequency_eV": 4.42, "rms_fermi_velocity_1e5_m_per_s": 8.11, "resistivity_times_mean_free_path_1e-16_ohm_m2": 21.1, "lowest_plasma_frequency_eV": 4.11, "highest_plasma_frequency_eV": 4.57, "resistivity_times_mean_free_path_along_best_axis_1e-16_ohm_m2": 20.9, "resistivity_times_mean_free_path_along_worst_axis_1e-16_ohm_m2": 21.3}, "structure": {"cell": {"a": 4.233, "c": 10.663}, "sites": [["Nd", "2a", 0, 0, 0], ["Ag", "4d", 0, 0.5, 0.25], ["Si", "4e", 0, 0, 0.391]], "relaxed_in": "r²SCAN", "starting_structure": "a measured one from the Crystallography Open Database"}, "ground_state": {"method": "r²SCAN", "program": "our DFT code", "energy_above_hull_meV_per_atom": 0, "magnetic_order_without_4f_moments": "none"}, "notes_on_the_results": {"notes": ["The plasma frequency is 4.57 eV in the ab plane and 4.11 along c, with a root mean square of 4.42.", "The resistivity times λ is 21.3 × 10⁻¹⁶ Ω m² in the ab plane and 20.9 along c, with a harmonic mean of 21.1."]}, "run_times": {"this_property": ["Our DFT code, r²SCAN single point with band energies, 3 runs (5 atoms, 512 k-points): from 10 s (bands at 89 k-points) to 16 s (bands at 320 k-points) on 4 vCPUs (AMD EPYC), summing to 39 s.", "BoltzTraP2, band interpolation and Boltzmann transport, 2 runs (5 atoms, 3 bands): 7 s (187 irreducible k-points) and 9 s (89 irreducible k-points) on 4 vCPUs (Intel Xeon).", "Together these used 3.7 vCPU-minutes."]}}